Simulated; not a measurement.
{"formula": "Ca2Si", "space_group": "Pnma", "property": "surface energy and band edges", "of": {"face": "(1 0 0)", "termination": "Ca, with Ca at 1.32 Å beneath it as cut"}, "method": {"name": "r²SCAN on a slab, with HSE06 for the band edges that are marked so", "program": "dft", "known_error": "In our tests on ten faces, ionisation energies were on average 0.4 eV off in HSE06 and 0.8 in r²SCAN, and up to 1.1 and 1.7 too low (MgO), and seven faces' affinities 0.3 and 0.4 eV off on average, and up to 0.9 and 1.2; the surface energy is untested."}, "notes": ["The band edges are the crystal's own, and leave out the face's states in the gap.", "The cut isn't flat, but goes round some atoms.", "The cut breaks 18.4 Ca–Si (3.06 to 3.56 Å) bonds per nm², besides 18.4 Ca–Ca (3.58 to 3.72 Å) contacts, for the two new faces together.", "The slab is bare and stoichiometric. A learned potential (PET-OMat) chose its cut and starting positions, from which r²SCAN relaxed it, with its middle held. A reconstruction may have been missed."], "structure": {"cell": {"a": 7.619, "b": 4.815, "c": 9.007}, "sites": [["Ca", "4c", 0.0194, 0.25, 0.1776], ["Ca", "4c", 0.1537, 0.25, 0.5751], ["Si", "4c", 0.2534, 0.25, 0.8958]], "relaxed_in": "r²SCAN", "starting_structure": "a calculated one from the Materials Project", "slab": {"atoms": 36, "thickness_A": 22.9, "surface_cell": {"a": 4.81, "b": 9.01, "gamma": 90.0}}}, "values": {"surface_energy_J_per_m2": 0.88, "ionisation_energy_eV": 2.4, "electron_affinity_eV": 1.87, "ionisation_energy_hse06_eV": 2.44, "electron_affinity_hse06_eV": 1.73, "gap_at_face_eV": 0.35, "empty_surface_states_below_conduction_bottom_eV": 0.18, "tensile_surface_stress_averaged_over_directions_N_per_m": 0.5, "outer_atoms_move_out_from_slab_middle_A": {"Ca": -0.52}}, "ground_state": {"method": "r²SCAN", "program": "dft", "energy_above_hull_meV_per_atom": 0, "magnetic_order": "none"}, "notes_on_the_results": {"notes": ["Another cut of this face gives 0.76 J/m².", "The remaining notes are on the crystal's structure and ground state.", "At its size, the gap in r²SCAN is typically 20 to 40% too narrow, by our tests, and can be under half the real one."]}, "run_times": {"this_property": ["The learned potential PET-OMat, first guess at the structure, which DFT may not use (12 atoms): 11 s on 4 vCPUs (AMD EPYC).", "The learned potential PET-OMat, screening and relaxations of candidate slabs, 3 runs (at most 128 atoms): from 54 s (1 face) to 3.7 min (13 faces) on 16 vCPUs, summing to 5.6 min.", "r²SCAN relaxation in a fixed cell, 8 runs (cell with vacuum): from 13 s (24 atoms, 15 k-points, 4 steps) to 25 s (36 atoms, 10 k-points, 5 steps) on 16 vCPUs (AMD EPYC), summing to 2.4 min.", "r²SCAN single point, 8 runs: from 12 s (12 atoms, 108 k-points) to 37 s (24 atoms, 24 k-points, cell with vacuum) on 4 vCPUs (AMD EPYC), summing to 2.7 min.", "r²SCAN single point, 7 runs (cell with vacuum): from 10 s (24 atoms, 18 k-points) to 29 s (36 atoms, 24 k-points) on 16 vCPUs (AMD EPYC), summing to 2.0 min.", "r²SCAN single point with band energies, 4 runs (36 atoms, cell with vacuum): from 40 s (24 k-points, bands at 18 k-points) to 65 s (24 k-points, bands at 22 k-points) on 16 vCPUs (AMD EPYC), summing to 3.3 min.", "r²SCAN single point with band energies, 2 runs (12 atoms, bands at 1 k-point): 9 s (54 k-points) and 12 s (72 k-points) on 4 vCPUs (AMD EPYC).", "HSE06 single point with band energies (12 atoms, 54 k-points, bands at 2 k-points): 23 s on 16 vCPUs (AMD EPYC).", "HSE06 single point, 4 runs (24 atoms, cell with vacuum): from 37 s (12 k-points) to 60 s (8 k-points) on 16 vCPUs (AMD EPYC), summing to 3.0 min.", "Together these used 4.7 vCPU-hours.", "These runs were for 4 cuts of its faces together."]}}